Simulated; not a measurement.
{"formula": "Sc2TiRh5B2", "space_group": "P4/mbm", "property": "Seebeck coefficient against doping and temperature", "of": {"carriers": "electrons"}, "method": {"name": "Boltzmann equation at a constant relaxation time, on r²SCAN's bands with spin–orbit coupling", "program": "The DFT code and BoltzTraP2 26.3.1", "known_error": "In our tests on six undoped semimetals at 300 K, it had the wrong sign in four, and missed the measured coefficients by 9 to 177 μV/K. In later tests with the DFT code on ScAs and WSi₂, whose bands overlap by over 1 eV, it had the right signs, and missed their small coefficients by up to 7 μV/K. Our only test on a doped crystal whose bands overlap by over 0.1 eV in r²SCAN was Cu₃SbSe₄, which is really a semiconductor, and there it missed measured coefficients by up to 340 μV/K. Our checks add no k-points between the lines that a note describes, so a value can occasionally be off by several times what they show, above all where many bands cross near an edge, as in a supercell."}, "notes": ["Each mass is that of one parabolic band with as many electrons and the same conductivity or Seebeck coefficient. Those are of the electrons alone, and count the undoped crystal's own among them.", "While one sign of carrier conducts, the coefficient depends on how the relaxation time changes with energy, and not on its length. The second set of values has scattering in proportion to the density of states, which in doped crystals missed measurements by more, nearly always falling short, and sometimes had the wrong sign. Among undoped semimetals it had the measured sign in CoSi, NbP, NbAs, TaAs and ScAs, but on r²SCAN's bands not in Fe₂VAl.", "Doping only moves the Fermi level in the static crystal's bands, which is crude at 10²¹ per cm³. Phonon drag and polarons are left out, and whether the crystal can be so doped or so heated isn't calculated."], "caution": "Some of these results are doubtful; see the notes after them.", "structure": {"cell": {"a": 9.279, "c": 3.109}, "sites": [["Sc", "4g", 0.1743, 0.6743, 0], ["Ti", "2a", 0, 0, 0], ["Rh", "2c", 0, 0.5, 0.5], ["Rh", "8j", 0.0712, 0.2175, 0.5], ["B", "4g", 0.3773, 0.8773, 0]], "relaxed_in": "r²SCAN", "starting_structure": "a calculated one from the Materials Cloud three-dimensional crystals database, as copied in the data set Massive Atomic Diversity"}, "values": {"net_doping_per_cm3": [1e+18, 1e+19, 1e+20, 1e+21], "seebeck_coefficient_microvolt_per_K": {"300 K": [-6, -6, -6, -6], "600 K": [-10, -10, -10, -10], "900 K": [-12, -12, -12, -12]}, "seebeck_coefficient_with_scattering_by_density_of_states_microvolt_per_K": {"300 K": [7, 7, 8, 9], "600 K": [8, 8, 8, 13], "900 K": [8, 8, 8, 13]}, "seebeck_coefficient_by_axis_microvolt_per_K": {"a": {"300 K": [-21, -21, -24, -39], "600 K": [-24, -25, -28, -47], "900 K": [-18, -18, -21, -42]}, "c": {"300 K": [-4, -4, -4, -2], "600 K": [-8, -8, -8, -5], "900 K": [-11, -11, -11, -9]}}, "conductivity_over_relaxation_time_1e18_per_ohm_m_s": {"300 K": [230, 230, 230, 240], "600 K": [230, 230, 230, 240], "900 K": [230, 230, 230, 240]}, "conductivity_over_relaxation_time_by_axis_1e18_per_ohm_m_s": {"a": {"300 K": [28, 28, 28, 37], "600 K": [33, 33, 34, 39], "900 K": [39, 39, 39, 43]}, "c": {"300 K": [630, 630, 640, 650], "600 K": [620, 620, 630, 640], "900 K": [610, 610, 620, 630]}}, "undoped_seebeck_coefficient_microvolt_per_K": {"300 K": -6, "600 K": -10, "900 K": -12}, "undoped_seebeck_coefficient_with_scattering_by_density_of_states_microvolt_per_K": {"300 K": 7, "600 K": 8, "900 K": 8}, "undoped_seebeck_coefficient_by_axis_microvolt_per_K": {"a": {"300 K": -21, "600 K": -24, "900 K": -18}, "c": {"300 K": -4, "600 K": -8, "900 K": -11}}, "undoped_conductivity_over_relaxation_time_1e18_per_ohm_m_s": {"300 K": 230, "600 K": 230, "900 K": 230}, "undoped_conductivity_over_relaxation_time_by_axis_1e18_per_ohm_m_s": {"a": {"300 K": 28, "600 K": 33, "900 K": 39}, "c": {"300 K": 630, "600 K": 620, "900 K": 610}}, "undoped_carriers_of_each_sign_per_cm3": {"300 K": 5.5e+21, "600 K": 5.5e+21, "900 K": 5.6e+21}, "fermi_level_above_the_conduction_band_bottom_eV": {"300 K": [0.66, 0.66, 0.67, 0.72], "600 K": [0.66, 0.66, 0.66, 0.71], "900 K": [0.65, 0.65, 0.66, 0.71]}, "conductivity_mass_in_electron_masses": {"300 K": [0.82, 0.82, 0.83, 0.9], "600 K": [0.84, 0.84, 0.84, 0.91], "900 K": [0.86, 0.86, 0.86, 0.93]}, "seebeck_mass_in_electron_masses": {"300 K": [0.67, 0.67, 0.66, 0.53], "600 K": [0.67, 0.67, 0.66, 0.57], "900 K": [0.69, 0.69, 0.69, 0.62]}, "highest_power_factor_over_relaxation_time_1e10_W_per_m_K2_s": {"300 K": 0.86, "600 K": 2.3, "900 K": 3.7}, "doping_at_that_power_factor_per_cm3": {"300 K": 7e+20, "600 K": 9e+20, "900 K": 1e+21}, "seebeck_coefficient_at_that_power_factor_microvolt_per_K": {"300 K": -6, "600 K": -10, "900 K": -12}, "overlap_of_these_bands_eV": 1.47}, "ground_state": {"method": "r²SCAN", "program": "dft", "energy_above_hull_meV_per_atom": 0, "magnetic_order": "none"}, "notes_on_the_results": {"notes": ["The undoped crystal's own electrons and holes change the coefficient by 10 μV/K or more up to 10²¹ per cm³ at 300 K, up to 10²¹ at 600 K and up to 10²¹ at 900 K, and the second set's often at heavier doping and lower temperature too. Those values hang on the overlap, and on giving electrons and holes the same relaxation time. r²SCAN can close a real gap.", "The bands have an overlap of 1.47 eV, against an overlap of 1.48 eV without spin–orbit coupling. A narrow gap or an overlap can change much with the method, and these results with it.", "Within 0.3 eV of their bottom, the conduction bands have minima at a point near k = (0.5, 0.21, 0.5) (4 valleys), at a point near k = (0.17, 0, 0.48) (2 valleys, 0.03 eV higher), at a point near k = (0.19, 0.19, 0.5) (one valley, 0.09 eV higher) and at R (2 valleys, 0.10 eV higher). Here k is in the reciprocal axes of the conventional cell. Valleys with a barrier of under 15 meV between them count as one. Where two bands cross, the interpolation can make the crossing look like a valley.", "The sums count the calculated bands' states within 1.2 eV of the band edges, with BoltzTraP2's limit on the Fermi function's argument (fd._FD_XMAX) set to 60. For the second set, our script finds the mean squared velocity at each energy in bins of 0.005 meV, on up to eight randomly shifted k-meshes.", "BoltzTraP2 interpolated the bands from 1,441 k-points that symmetry leaves distinct, and misses further points in and around the overlap by about 2 meV. The crystal's lattice planes lie up to 9.3 Å apart, so each k-point near a band edge was put on a line of 12 across the zone, at right angles to those planes. As a check, the sums were repeated with lines of half as many, and on a coarser mesh of the interpolated bands, each time with other random shifts. That changes the given tables of Seebeck coefficients and conductivities by 1% or less, with a coefficient's size taken as at least 86 μV/K and at most 500.", "If the real crystal has a gap, even HSE06 may leave it too narrow or closed, since the structure was relaxed without one, which can move the bonds that set it.", "The undoped values hang on the overlap, and the coefficient above all on the assumption that electrons and holes have the same relaxation time. At 300, 600 and 900 K the two sets disagree even in its sign, so the bands alone don't settle it.", "The values without an axis are for grains of all orientations side by side. It can conduct under 5% as well in the plane of a and b as it does at best, so the coefficient there is of little use, and a few carriers of the other sign can set it.", "The highest power factor is sought among the dopings of 10¹⁷ to 10²¹ per cm³ that give the coefficient the carriers' own sign, and leave the Fermi level within 0.5 eV of the overlap. At 900 K it is still rising at one of those limits. At 300, 600 and 900 K its coefficient is under 100 μV/K in size, so the carriers' own conduction of heat would leave a poor thermoelectric."]}, "run_times": {"this_property": ["r²SCAN+SOC single point with band energies, 6 runs (20 atoms, 224 k-points): from 56 s (bands at 27 k-points) to 2.6 min (bands at 122 k-points) on 16 vCPUs, summing to 12 min.", "r²SCAN+SOC single point with band energies, 6 runs (20 atoms, 224 k-points): from 2.0 min (bands at 136 k-points) to 5.2 min (bands at 135 k-points) on 16 vCPUs (Intel Xeon), summing to 22 min.", "BoltzTraP2, band interpolation and Boltzmann transport, 3 runs (20 atoms, 36 bands): from 44 s to 1.9 min (both of those: 1,441 irreducible k-points) on 4 vCPUs (AMD EPYC), summing to 3.5 min.", "BoltzTraP2, band interpolation and search for valleys (20 atoms, 36 bands, 634 irreducible k-points): 13 s on 4 vCPUs (AMD EPYC).", "Together these used 9.1 vCPU-hours."]}}